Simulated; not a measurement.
{"material": "P-31m Ta₂N(0001) on P-3m1 NiTe₂(0001)", "family": "joints between two conductors", "design": {"substrate": "NiTe2", "film": "Ta2N", "fit": 1}, "method": "One abrupt interface between two stoichiometric slabs in vacuum, at 0 K, with the film strained to the substrate. Indices are on the axes of each space group's standard setting. Each crystal was relaxed beforehand in r²SCAN+rVV10 in VASP. The learned potential PET-MAD ranked its faces and endings, and with D3 chose the arrangement, and but for magnetic metals and some other magnets set the film's thinning and inner displacements and each slab's far face, which DFT holds as they are. r²SCAN+rVV10 in our DFT code (PAW, 480 eV, dipole correction) relaxed up to 6 Å on each side of the interface, and the same atoms of each slab alone, for up to three pairs of endings. The values are those of the pair with the highest work of separation less the cost of its two cuts, which is the potential's less what the bare slabs gain in DFT.", "check_against_measurements": {"summary": "The works were compared with published values for 30 pairs. The 6 pairs of solid elements, whose values rest on estimated surface energies, were 0.27 J/m² off (root mean square), but the 24 of a metal on a carbide, nitride or boride, mostly measured as liquid drops and then raised by 28% (the median by which the solid metals' calculated surface energies exceed their liquids' measured surface tensions), were 1.3 J/m² too high on average, and their differences hardly beat predicting none (1.15 against 1.26 J/m²). The work functions of 41 faces, nearly all of elements, were 0.31 eV off, and 0.11 eV too low on average. Works between other compounds, and the distance, are unchecked. About a fifth of the library was added after this comparison: most of its magnets, ordered alloys and semimetals, every crystal of over 24 atoms, and those with Pr, Nd or a noble gas.", "properties": {"work of separation": {"bar": "missed, with an error in a change of 1.18 J/m², against a bar of 0.45 and 1.44 for predicting no change", "least_change_taken_as_resolved": "1.45 J/m²"}, "contact potential": {"bar": "missed, with an error in a change of 0.41 eV, against a bar of 0.30 and 0.82 for predicting no change", "least_change_taken_as_resolved": "0.45 eV"}}}, "warnings": ["Nothing tests how far the two crystals would react in time, or whether this interface could be grown. Other faces, endings or oxygen contents can give very different values."], "substrate": {"formula": "NiTe2", "space_group": "P-3m1", "lattice_lengths_A": [3.849, 3.849, 5.288], "face": "(0001)", "cells_in_the_ending": 1, "outer_planes_before_relaxing": "Te, Ni at 1.3 Å, Te at 2.6 Å", "on_the_relaxed_bare_face": "each element's outermost atom lies at a depth of 0.0 Å for Te and 1.3 Å for Ni", "bare_work_function_eV": 4.68}, "film": {"formula": "Ta2N", "space_group": "P-31m", "lattice_lengths_A": [5.279, 5.279, 4.923], "face": "(0001)", "cells_in_the_ending": 1, "outer_planes_before_relaxing": "Ta₃, N at 1.2 Å, Ta₃ at 2.4 Å", "on_the_relaxed_bare_face": "each element's outermost atom lies at a depth of 0.0 Å for Ta and 1.2 Å for N", "note": "The lattice lengths are the unstrained crystal's, and the bare levels the strained film's.", "bare_work_function_eV": 5.16}, "fit": "4 cells of Ta₂N(0001) on 7 of NiTe₂(0001), with [2-1-10] along [5-4-10], in 89.8 Å² and 171 atoms; the film is strained by −3.5% and −3.5% in the plane and +4.2% along its normal", "values": {"work_of_separation_J_per_m2": 2.62, "shortest_distance_across_A": 2.69, "contact_potential_eV": 0.48}, "standard_errors": {}, "definitions": {"work_of_separation_J_per_m2": "The energy to part the interface into two relaxed slabs, with the film still strained.", "shortest_distance_across_A": "The shortest distance between an atom of the substrate and one of the film.", "contact_potential_eV": "The film's work function less the substrate's, on the bare faces that join."}, "search": ["the learned potential PET-MAD, with D3's dispersion, relaxed 64 placings of 3 pairs of endings, and has a work of separation of 2.96 J/m² for this one", "NiTe₂ ends, before relaxing and in one cell of its face, in Te, Ni at 1.3 Å, Te at 2.6 Å", "Ta₂N ends, before relaxing and in one cell of its face, in Ta₃, N at 1.2 Å, Ta₃ at 2.4 Å"], "other_endings": ["in the same DFT with Ta₂N ending in N, Ta₃ at 1.2 Å, N at 2.5 Å (the cut goes through a plane of N₂, and leaves it partly filled, with N), which ranks 1.17 J/m² behind: contact potential +0.28 eV and work of separation 1.17 J/m², with a bare work function of 4.96 eV for Ta₂N and N–Te nearest across (its joined cell's furthest atom, of Te, moved 1.05 Å)"], "bonding": "shortest distance across 2.69 Å (Ta–Te, the film's atom first); contacts within 1.17 times their covalent radii and 0.7 Å of both atoms' shortest: Ta–Te 23.4 per nm² at 2.69–3.33 Å", "structure": {"cell_A": [[-1.925, 10.0, 0.0], [-7.698, -6.667, 0.0], [0.0, 0.0, 43.2]], "symbols": "Te Ni Te Te Ni Te Te Ni Te Te Ni Te Te Ni Te Te Ni Te Te Ni Te Te Ni Te Te Ni Te Te Ni Te Te Ni Te Te Ni Te Te Ni Te Te Ni Te Te Ni Te Te Ni Te Te Ni Te Te Ni Te Te Ni Te Te Ni Te Te Ni Te N N Ta Ta Ta N Ta Ta Ta N N Ta Ta Ta N Ta Ta Ta N N Ta Ta Ta N Ta Ta Ta N N Ta Ta Ta N Ta Ta Ta N N Ta Ta Ta N Ta Ta Ta N N Ta Ta Ta N Ta Ta Ta N N Ta Ta Ta N Ta Ta Ta N N Ta Ta Ta N Ta Ta Ta N N Ta Ta Ta N Ta Ta Ta N N Ta Ta Ta N Ta Ta Ta N N Ta Ta Ta N Ta Ta Ta N N Ta Ta Ta N Ta Ta Ta", "substrate_atoms": 63, "positions_from_the_learned_potential_A": [[-3.85, -2.23, 6.85], [-5.77, -3.34, 8.17], [-5.77, -1.12, 9.45], [-3.85, -2.22, 12.19], [-5.77, -3.33, 13.49], [-5.77, -1.11, 14.79], [-3.9, -2.21, 17.49], [-5.83, -3.29, 18.78], [-6.09, -1.18, 20.25], [-5.77, 1.11, 6.85], [-7.7, -0.01, 8.17], [-7.7, 2.22, 9.45], [-5.77, 1.11, 12.19], [-7.7, -0.0, 13.49], [-7.7, 2.22, 14.79], [-5.77, 1.1, 17.54], [-7.74, -0.02, 18.66], [-7.61, 2.49, 20.25], [-1.92, 1.11, 6.85], [-3.85, -0.01, 8.17], [-3.85, 2.22, 9.45], [-1.92, 1.11, 12.19], [-3.85, -0.0, 13.49], [-3.85, 2.22, 14.79], [-1.85, 1.04, 17.39], [-3.79, -0.02, 18.67], [-3.7, 2.04, 20.2], [-3.85, 4.44, 6.85], [-5.77, 3.33, 8.17], [-5.77, 5.55, 9.45], [-3.85, 4.44, 12.19], [-5.77, 3.33, 13.49], [-5.77, 5.56, 14.79], [-3.86, 4.42, 17.47], [-5.76, 3.37, 18.68], [-5.78, 5.7, 20.31], [-7.7, 4.44, 6.85], [-1.92, 9.99, 8.17], [-7.7, -4.45, 9.45], [-7.7, 4.44, 12.19], [0.0, 0.0, 13.49], [-7.7, -4.44, 14.79], [-7.66, 4.53, 17.42], [-9.57, 3.35, 18.78], [-7.73, -4.44, 20.1], [-7.7, -2.23, 6.85], [-1.92, 3.33, 8.17], [-1.93, 5.55, 9.45], [-7.7, -2.22, 12.19], [-1.92, 3.33, 13.49], [-1.92, 5.56, 14.79], [-7.8, -2.23, 17.4], [-1.95, 3.29, 18.74], [-2.09, 5.5, 20.3], [-1.92, 7.77, 6.85], [-3.85, 6.66, 8.17], [-1.93, -1.12, 9.45], [-1.92, 7.78, 12.19], [-3.85, 6.67, 13.49], [-1.92, -1.11, 14.79], [-1.89, 7.81, 17.49], [-3.86, 6.68, 18.65], [-1.83, -1.19, 20.28], [-3.87, 6.66, 36.35], [-3.87, -1.13, 36.35], [-4.17, 0.54, 35.34], [-5.15, -2.21, 35.33], [-2.27, -1.69, 35.34], [-4.83, -3.9, 34.02], [-2.58, -0.02, 32.81], [-5.47, -0.57, 32.81], [-3.55, -2.8, 32.81], [-3.87, 6.65, 31.52], [-3.87, -1.13, 31.52], [-4.19, 0.54, 30.21], [-5.15, -2.25, 30.21], [-2.26, -1.68, 30.21], [-4.83, -3.91, 28.95], [-2.58, -0.02, 27.69], [-5.47, -0.58, 27.71], [-3.55, -2.81, 27.68], [-3.86, 6.65, 26.36], [-3.87, -1.15, 26.4], [-4.2, 0.55, 25.19], [-5.15, -2.3, 25.09], [-2.26, -1.66, 25.07], [-4.84, -3.93, 23.78], [-2.63, 0.15, 22.59], [-5.33, -0.57, 22.75], [-3.49, -2.76, 22.61], [-2.9, 1.66, 36.35], [-4.83, 3.87, 36.35], [-5.13, 5.54, 35.34], [-6.12, 2.79, 35.33], [-3.24, 3.31, 35.34], [-5.79, 1.1, 34.02], [-3.55, 4.98, 32.81], [-6.43, 4.43, 32.81], [-4.51, 2.2, 32.81], [-2.9, 1.65, 31.52], [-4.83, 3.87, 31.52], [-5.15, 5.54, 30.21], [-6.11, 2.75, 30.21], [-3.22, 3.32, 30.21], [-5.79, 1.09, 28.95], [-3.53, 4.99, 27.68], [-6.43, 4.43, 27.69], [-4.5, 2.21, 27.71], [-2.88, 1.67, 26.4], [-4.81, 3.88, 26.4], [-5.17, 5.53, 25.08], [-6.12, 2.74, 25.19], [-3.18, 3.34, 25.08], [-5.79, 1.09, 23.94], [-3.61, 5.01, 22.6], [-6.55, 4.29, 22.59], [-4.57, 2.31, 22.73], [-7.71, 3.32, 36.35], [-7.72, -4.46, 36.35], [-8.02, -2.8, 35.34], [-1.31, 1.12, 35.33], [-6.12, -5.02, 35.34], [-0.98, -0.57, 34.02], [-6.43, -3.35, 32.81], [-1.62, 2.76, 32.81], [-7.4, -6.13, 32.81], [-7.72, 3.32, 31.52], [-7.72, -4.46, 31.52], [-8.04, -2.79, 30.21], [-1.3, 1.09, 30.21], [-6.11, -5.01, 30.21], [-0.98, -0.57, 28.95], [-6.43, -3.37, 27.69], [-1.61, 2.77, 27.69], [-7.41, -6.13, 27.69], [-7.74, 3.33, 26.4], [-7.72, -4.46, 26.37], [-8.04, -2.8, 25.05], [-1.29, 1.1, 25.05], [-6.12, -5.02, 25.06], [-0.99, -0.55, 23.78], [-6.37, -3.38, 22.38], [-1.64, 2.82, 22.38], [-7.44, -6.17, 22.36], [-6.75, -1.68, 36.35], [-8.68, 0.54, 36.35], [-8.98, 2.2, 35.34], [-2.27, 6.12, 35.33], [-7.09, -0.02, 35.34], [-1.94, 4.43, 34.02], [-7.39, 1.65, 32.81], [-2.58, 7.76, 32.81], [-8.36, -1.13, 32.81], [-6.75, -1.68, 31.52], [-8.68, 0.54, 31.52], [-9.0, 2.21, 30.21], [-2.26, 6.09, 30.21], [-7.07, -0.01, 30.21], [-1.94, 4.43, 28.95], [-7.4, 1.65, 27.71], [-2.59, 7.77, 27.68], [-8.36, -1.13, 27.69], [-6.75, -1.72, 26.4], [-8.7, 0.56, 26.4], [-9.04, 2.23, 25.07], [-2.24, 6.09, 25.07], [-7.06, -0.02, 25.19], [-1.92, 4.43, 23.78], [-7.46, 1.51, 22.74], [-2.58, 7.7, 22.59], [-8.19, -1.17, 22.58]], "relaxed_positions_A": [[-3.85, -2.23, 6.85], [-5.77, -3.34, 8.17], [-5.77, -1.12, 9.45], [-3.85, -2.22, 12.19], [-5.77, -3.33, 13.49], [-5.77, -1.11, 14.79], [-3.92, -2.22, 17.48], [-5.85, -3.33, 18.74], [-6.06, -1.21, 20.22], [-5.77, 1.11, 6.85], [-7.7, -0.01, 8.17], [-7.7, 2.22, 9.45], [-5.77, 1.11, 12.19], [-7.7, 0.0, 13.49], [-7.7, 2.22, 14.79], [-5.78, 1.08, 17.55], [-7.78, -0.02, 18.71], [-7.65, 2.37, 20.16], [-1.92, 1.11, 6.85], [-3.85, -0.01, 8.17], [-3.85, 2.22, 9.45], [-1.92, 1.11, 12.19], [-3.85, 0.0, 13.49], [-3.85, 2.22, 14.79], [-1.86, 1.03, 17.38], [-3.79, -0.04, 18.68], [-3.74, 2.06, 20.15], [-3.85, 4.44, 6.85], [-5.77, 3.33, 8.17], [-5.77, 5.55, 9.45], [-3.85, 4.44, 12.19], [-5.77, 3.33, 13.49], [-5.77, 5.56, 14.79], [-3.87, 4.38, 17.45], [-5.78, 3.36, 18.69], [-5.79, 5.68, 20.28], [-7.7, 4.44, 6.85], [-1.92, 9.99, 8.17], [-7.7, -4.45, 9.45], [-7.7, 4.44, 12.19], [0.0, 0.0, 13.49], [-7.7, -4.44, 14.79], [-7.68, 4.51, 17.39], [-9.59, 3.33, 18.73], [-7.73, -4.49, 20.17], [-7.7, -2.23, 6.85], [-1.92, 3.33, 8.17], [-1.93, 5.55, 9.45], [-7.7, -2.22, 12.19], [-1.92, 3.33, 13.49], [-1.92, 5.56, 14.79], [-7.81, -2.24, 17.41], [-1.95, 3.26, 18.73], [-2.13, 5.45, 20.26], [-1.92, 7.77, 6.85], [-3.85, 6.66, 8.17], [-1.93, -1.12, 9.45], [-1.92, 7.78, 12.19], [-3.85, 6.67, 13.49], [-1.92, -1.11, 14.79], [-1.9, 7.78, 17.46], [-3.87, 6.64, 18.65], [-1.85, -1.25, 20.28], [-3.85, 6.66, 36.32], [-3.86, -1.12, 36.32], [-4.16, 0.54, 35.31], [-5.14, -2.21, 35.3], [-2.26, -1.68, 35.3], [-4.82, -3.9, 33.99], [-2.57, -0.02, 32.78], [-5.46, -0.57, 32.78], [-3.53, -2.79, 32.78], [-3.85, 6.66, 31.48], [-3.86, -1.12, 31.48], [-4.18, 0.54, 30.18], [-5.14, -2.24, 30.18], [-2.25, -1.68, 30.18], [-4.82, -3.9, 28.92], [-2.58, -0.01, 27.67], [-5.45, -0.58, 27.68], [-3.52, -2.79, 27.67], [-3.85, 6.65, 26.36], [-3.85, -1.14, 26.39], [-4.17, 0.54, 25.16], [-5.13, -2.27, 25.1], [-2.25, -1.67, 25.08], [-4.82, -3.92, 23.8], [-2.63, 0.1, 22.6], [-5.37, -0.61, 22.75], [-3.5, -2.73, 22.61], [-2.89, 1.66, 36.32], [-4.82, 3.88, 36.32], [-5.12, 5.54, 35.31], [-6.1, 2.79, 35.3], [-3.22, 3.32, 35.3], [-5.78, 1.1, 33.99], [-3.53, 4.98, 32.78], [-6.42, 4.43, 32.78], [-4.5, 2.21, 32.78], [-2.89, 1.66, 31.48], [-4.82, 3.88, 31.48], [-5.14, 5.54, 30.18], [-6.1, 2.76, 30.18], [-3.21, 3.32, 30.18], [-5.78, 1.1, 28.92], [-3.54, 5.0, 27.67], [-6.41, 4.42, 27.67], [-4.48, 2.22, 27.69], [-2.87, 1.66, 26.39], [-4.8, 3.88, 26.39], [-5.13, 5.53, 25.07], [-6.1, 2.76, 25.16], [-3.19, 3.33, 25.08], [-5.78, 1.09, 23.93], [-3.64, 4.99, 22.62], [-6.52, 4.32, 22.61], [-4.53, 2.29, 22.72], [-7.7, 3.33, 36.32], [-7.7, -4.46, 36.32], [-8.01, -2.79, 35.31], [-1.29, 1.12, 35.3], [-6.11, -5.02, 35.3], [-0.97, -0.57, 33.99], [-6.42, -3.35, 32.78], [-1.61, 2.76, 32.78], [-7.38, -6.13, 32.78], [-7.7, 3.32, 31.48], [-7.7, -4.46, 31.48], [-8.03, -2.79, 30.18], [-1.29, 1.09, 30.18], [-6.1, -5.01, 30.18], [-0.97, -0.57, 28.92], [-6.43, -3.35, 27.67], [-1.59, 2.76, 27.67], [-7.38, -6.11, 27.67], [-7.72, 3.33, 26.39], [-7.7, -4.45, 26.36], [-8.0, -2.79, 25.04], [-1.29, 1.11, 25.06], [-6.1, -5.03, 25.07], [-0.98, -0.56, 23.79], [-6.43, -3.35, 22.5], [-1.64, 2.76, 22.49], [-7.39, -6.14, 22.48], [-6.74, -1.67, 36.32], [-8.67, 0.54, 36.32], [-8.97, 2.21, 35.31], [-2.26, 6.12, 35.3], [-7.07, -0.02, 35.3], [-1.93, 4.43, 33.99], [-7.38, 1.65, 32.78], [-2.57, 7.76, 32.78], [-8.35, -1.13, 32.78], [-6.74, -1.68, 31.48], [-8.67, 0.54, 31.48], [-8.99, 2.21, 30.18], [-2.25, 6.09, 30.18], [-7.06, -0.01, 30.18], [-1.93, 4.43, 28.92], [-7.4, 1.66, 27.68], [-2.57, 7.76, 27.67], [-8.33, -1.12, 27.68], [-6.74, -1.71, 26.39], [-8.68, 0.55, 26.39], [-9.0, 2.23, 25.08], [-2.22, 6.1, 25.07], [-7.06, -0.02, 25.17], [-1.92, 4.44, 23.79], [-7.47, 1.57, 22.73], [-2.56, 7.68, 22.62], [-8.25, -1.14, 22.55]], "largest_force_eV_per_A": 0.065}, "run_times": ["structure search with the learned potential PET-MAD and D3 (171 atoms): 309 s on 16 vCPUs (Intel Xeon).", "r²SCAN+rVV10 relaxation of a slab in our DFT code, 5 runs (63 to 171 atoms): 111 to 1,705 s each on 16 vCPUs (Intel Xeon).", "r²SCAN+rVV10 single point of a slab in our DFT code, 2 runs (171 atoms): 350 to 489 s each on 60 vCPUs (Intel Xeon).", "r²SCAN+rVV10 single point of a slab in our DFT code, 3 runs (63 to 108 atoms): 106 to 234 s each on 16 vCPUs (AMD EPYC, Intel Xeon)."]}